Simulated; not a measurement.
{"formula": "Sr2Sc2O5", "space_group": "P4/mmm", "property": "band gap", "method": {"name": "HSE06, without phonons or spin–orbit coupling, but for the values that name the coupling", "program": "dft", "known_error": "In our tests on 150 semiconductors to which it gave 1 to 4 eV, HSE06 missed the measured gap by 0.3 eV on average, and was up to about 1 eV too narrow in ionic ones."}, "structure": {"cell": {"a": 4.071, "c": 7.832}, "sites": [["Sr", "1a", 0, 0, 0], ["Sr", "1b", 0, 0, 0.5], ["Sc", "2h", 0.5, 0.5, 0.2496], ["O", "1c", 0.5, 0.5, 0], ["O", "4i", 0, 0.5, 0.2913]], "relaxed_in": "r²SCAN", "starting_structure": "a calculated one from the Alexandria database"}, "values": {"band_gap_eV": 3.5, "gap_type": "direct", "valence_top_at": "M", "conduction_bottom_at": "M", "least_direct_gap_eV": 3.5, "band_gap_with_spin_orbit_eV": 3.5}, "ground_state": {"method": "r²SCAN", "program": "dft", "energy_above_hull_meV_per_atom": 89, "band_gap_eV": 2.48, "magnetic_order": "none"}, "notes_on_the_results": {"notes": ["Spin–orbit coupling doesn't change the gap in r²SCAN on this structure, and so is taken not to change HSE06's."]}, "run_times": {"this_property": ["HSE06 single point (9 atoms, 64 k-points): 9 s on 16 vCPUs (AMD EPYC).", "r²SCAN+SOC single point with band energies (9 atoms, 64 k-points, with a search for the band edges over many further k-points): 11 s on 16 vCPUs (AMD EPYC).", "Together these used 5.3 vCPU-minutes.", "Of these, the runs added for a study of the band edges with spin–orbit coupling (methods run: r²SCAN+SOC) used 2.9 vCPU-minutes.", "A calculation may also rest on runs that weren't added for it."]}}